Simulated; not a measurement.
{"formula": "Cu3Ti2Ta2O12", "space_group": "C2/m", "property": "magnetic ordering temperature, exchange couplings and magnons", "method": {"name": "r²SCAN+U (U = 3 eV on Cu and 1.4 eV on Ti) fit to collinear orders' energies, with a classical Monte Carlo", "program": "The DFT code and UppASD 6.0.2", "known_error": "Our tests had too few crystals with such spins to give its error."}, "notes": ["The couplings are from the energies of collinear orders, with the relaxed crystal held. 23 runs were made, in cells of up to 38 atoms. The k-meshes have 27 to 45 points.", "The magnons are from linear spin-wave theory without anisotropy.", "Without a U, this fit gave KCuF₃ five times its measured temperature, so with spins on Cu its temperatures may be far too high.", "The Curie–Weiss temperature is much rougher than an ordering temperature, and can have the wrong sign where couplings compete.", "A coupling's neighbours are the number of such pairs that an atom of its first site has, on average.", "With the same couplings, quantum spins S would have mean-field and Curie–Weiss temperatures (S + 1)/S times as large as these classical ones.", "With a U the couplings and magnons may still be too strong. Classical spins order too low, which can hide that in the temperature.", "An element's sites are numbered as they come in the structure.", "The values leave out spin–orbit coupling.", "The remaining notes are on the crystal's structure and ground state.", "In our tests on ten oxides and oxychlorides of divalent Cu, the gap in r²SCAN with a U missed measured ones by 0.4 eV on average, and was from 1.0 too narrow to 0.4 too wide.", "r²SCAN+U can choose the wrong magnetic order, or give one to a crystal that really has none."], "values": {"neel_temperature_K": 19, "mean_field_temperature_K": 24, "curie_weiss_temperature_K": -12, "model_keeps_the_order": true, "magnon_bandwidth_meV": 17, "fastest_magnon_speed_km_per_s": 6.2, "slowest_magnon_speed_km_per_s": 3.8, "mean_spins_with_what_they_induce_μB": {"Cu1": 1.0, "Cu2": 1.0, "Cu3": 1.0}, "chief_couplings": [{"pair": "Cu1–Cu3", "distance_Å": 3.72, "neighbours": 2, "spins": "opposed", "J_meV": 0.23}, {"pair": "Cu1–Cu3", "distance_Å": 5.27, "neighbours": 4, "spins": "parallel", "J_meV": 0.3}, {"pair": "Cu2–Cu3", "distance_Å": 3.72, "neighbours": 2, "spins": "opposed", "J_meV": 0.27}, {"pair": "Cu2–Cu3", "distance_Å": 5.27, "neighbours": 4, "spins": "parallel", "J_meV": 0.32}, {"pair": "Cu1–Cu2", "distance_Å": 3.72, "neighbours": 2, "spins": "opposed", "J_meV": 0.28}, {"pair": "Cu1–Cu2", "distance_Å": 5.24, "neighbours": 2, "spins": "parallel", "J_meV": 0.31}, {"pair": "Cu1–Cu2", "distance_Å": 5.29, "neighbours": 2, "spins": "parallel", "J_meV": 0.34}, {"pair": "Cu1–Cu1", "distance_Å": 6.43, "neighbours": 4, "spins": "opposed", "J_meV": -0.43}, {"pair": "Cu1–Cu1", "distance_Å": 6.47, "neighbours": 4, "spins": "opposed", "J_meV": -0.92}, {"pair": "Cu1–Cu1", "distance_Å": 7.44, "neighbours": 2, "spins": "parallel", "J_meV": -0.67}, {"pair": "Cu2–Cu2", "distance_Å": 6.43, "neighbours": 4, "spins": "opposed", "J_meV": -0.49}, {"pair": "Cu2–Cu2", "distance_Å": 6.47, "neighbours": 4, "spins": "opposed", "J_meV": -0.82}, {"pair": "Cu2–Cu2", "distance_Å": 7.44, "neighbours": 2, "spins": "parallel", "J_meV": -0.77}, {"pair": "Cu3–Cu3", "distance_Å": 6.43, "neighbours": 4, "spins": "opposed", "J_meV": -1.13}, {"pair": "Cu3–Cu3", "distance_Å": 6.47, "neighbours": 4, "spins": "opposed", "J_meV": -0.35}, {"pair": "Cu3–Cu3", "distance_Å": 7.44, "neighbours": 2, "spins": "parallel", "J_meV": -0.23}]}, "structure": {"cell": {"a": 10.477, "b": 7.45, "c": 7.443, "beta": 134.71}, "sites": [["Cu", "2a", 0, 0, 0], ["Cu", "2b", 0, 0.5, 0], ["Cu", "2c", 0, 0, 0.5], ["Ti", "4e", 0.25, 0.25, 0], ["Ta", "4f", 0.25, 0.25, 0.5], ["O", "4i", 0.3146, 0, 0.0025], ["O", "4i", 0.3191, 0, 0.629], ["O", "8j", 0.0001, 0.1889, 0.6833], ["O", "8j", 0.189, 0.1833, 0.1889]], "relaxed_in": "r²SCAN+U (U = 3 eV on Cu and 1.4 eV on Ti)", "starting_structure": "a calculated one from the Materials Project"}, "ground_state": {"method": "r²SCAN+U", "program": "dft", "energy_above_hull_meV_per_atom": 16, "magnetic_order": "antiferromagnetic"}, "notes_on_the_results": {"notes": ["They are fitted to E = −Σ J e·e over pairs of unit vectors, so a positive J favours parallel spins. There are 16 couplings, out to 7.4 Å, which take in those of longer bonds. The fit has no separate term for 6 bonds within that reach, the shortest at 7.45 Å, so their couplings are either missing or taken in by others. The fit misses the energies by 0.00 meV per spin, where those energies span 6.9 meV per spin.", "All of one atom's couplings add up to: Cu1 +5.52, Cu2 +5.17, Cu3 +6.95 meV. In such a sum each counts as positive where it favours this order. In the model, parallel spins lie 4.5 meV per spin above this order, with the structure held.", "In the model this order is stable against every small turn, so no spiral, canting or other order lies lower."]}, "run_times": {"this_property": ["r²SCAN+U single point, 19 runs (38 atoms, spin-polarised): from 13 s to 30 s (both of those: 30 k-points) on 16 vCPUs (AMD EPYC), summing to 7.0 min.", "r²SCAN+U single point, 4 runs (19 atoms, 45 k-points, spin-polarised): 22 s each on 4 vCPUs (AMD EPYC), summing to 88 s.", "UppASD, classical Heisenberg Monte Carlo temperature scan with the model's ground state and spin waves (6 spins and 66 couplings per cell, supercells of some thousands of spins): 24 s on 16 vCPUs (Intel Xeon).", "Together these used 2.1 vCPU-hours."]}}